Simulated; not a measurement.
{"formula": "Y2HgS4", "space_group": "Fd-3m", "property": "orbital make-up of the electronic states", "method": {"name": "r²SCAN+rVV10, with Löwdin's projections of the states", "program": "our DFT code", "known_error": "In our tests on 61 crystals, our DFT code and VASP agreed within 0.05 eV on a centre and 1 point on a share nine times in ten, but another choice of orbitals often changes a share by 10 to 60% of itself, and typically moves a centre by 0.1 eV, or by 0.3 for an early metal's d and 0.7 for a metal's p."}, "notes": ["Our DFT code projects the states on free atoms' orbitals, made orthogonal by Löwdin's method, and our own script averages over energy, so counts and shares are approximate.", "A shell's centre is the mean energy of the middle 80% of its filled states, over all its element's atoms, and its marks are the means around their 10% and 90% points. Its count includes its share of the bonds, so a formally empty shell has one too.", "Energies are from the valence-band top, and states are counted down to −17 eV. A shell may have gaps between its marks, so its centre is a mean and needn't be a level. Weight in a distant band can pull a mark far out, and the centre too.", "The shares of the highest filled and the lowest empty state are means over any states that are degenerate with them. Those within 0.3 eV can differ, since a flatter band nearby can outweigh that state.", "The d shell of Y is wide enough to take in part of the neighbours' states, so its weight in the filled states can be too high.", "These states are calculated without spin–orbit coupling, which would split Hg 5d.", "The remaining notes are on the crystal's structure and ground state.", "Without spin–orbit coupling, a narrow gap in r²SCAN+rVV10 of a compound of Sb, Te, Hg or Tl can be too wide as well as too narrow."], "caution": "Some of these results are doubtful; see the notes after them.", "structure": {"origin_choice": 2, "cell": {"a": 11.225}, "sites": [["Y", "16c", 0, 0, 0], ["Hg", "8b", 0.375, 0.375, 0.375], ["S", "32e", 0.2428, 0.2428, 0.2428]], "relaxed_in": "r²SCAN+rVV10", "starting_structure": "a calculated one, made by putting other elements into a structure from the Materials Project or the Crystallography Open Database and relaxing it with the learned potential PET-OMat"}, "values": {"filled_shells": {"Y 4d": {"electrons_per_atom": 1.7, "centre_eV": null, "lower_mark_eV": null, "upper_mark_eV": -1.1}, "Hg 5d": {"electrons_per_atom": 9.9, "centre_eV": -6.03, "lower_mark_eV": -6.2, "upper_mark_eV": -4.6}, "S 3p": {"electrons_per_atom": 4.8, "centre_eV": -1.75, "lower_mark_eV": -3.8, "upper_mark_eV": -0.7}}, "shares_within_0.3_eV_of_the_valence_band_top_percent": {"S 3p": 91, "Hg 5d": 4, "Y 4d": 3, "the rest": 2}, "shares_within_0.3_eV_of_the_conduction_band_bottom_percent": {"Y 4d": 43, "S 3p": 11, "the rest": 46}, "shares_of_the_highest_filled_state_percent": {"S 3p": 94, "Hg 5d": 4, "the rest": 2}, "shares_of_the_lowest_empty_state_percent": {"Y 4d": 46, "S 3p": 1, "the rest": 52}}, "ground_state": {"method": "r²SCAN+rVV10", "program": "our DFT code", "energy_above_hull_meV_per_atom": 28, "magnetic_order": "none"}, "notes_on_the_results": {"notes": ["Part of Y 4d lies far down, among the s bands, which pull its lower mark down to −11.7 eV, and can pull its centre too, which comes out at −3.16 eV, so neither is given as a value.", "The rest of the states lies in shells that aren't named, such as most elements' outer s, or in no orbital, as between the atoms. At the conduction-band bottom it is so large that the named shells are a poor description. Most metals' empty p shells aren't projected on, so their neighbours' counts and shares take in part of that weight."]}, "run_times": {"this_property": ["Our DFT code, r²SCAN+rVV10 single point with density of states (14 atoms, 5×5×5 k-mesh, 9×9×9 k-mesh for the density of states): 20 s on 16 vCPUs (Intel Xeon)."]}}